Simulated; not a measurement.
{"formula": "Na3MnH8", "space_group": "I-42m", "property": "spin–orbit splittings at the band edges", "method": {"name": "r²SCAN with spin–orbit coupling", "program": "dft", "known_error": "In our tests on 11 semiconductors with no atom heavier than tellurium, r²SCAN's split-off energies were typically 5% under the measured ones (in Carrier and Wei, arXiv:cond-mat/0403409), while its gaps are usually too narrow, and its spin splittings have had only one test against measurement (Sakano et al., arXiv:1205.3005)."}, "notes": ["The bands, and so the gap, were made self-consistent with spin–orbit coupling, with no atom moved.", "Coordinates of k are in the reciprocal axes of the conventional cell.", "The remaining notes are on the crystal's structure and ground state.", "The gap in r²SCAN is typically 20 to 30% too narrow, by our tests."], "values": {"r²SCAN_gap_without_the_coupling_eV": 1.82, "r²SCAN_gap_with_the_coupling_eV": 1.82, "valence_top_at": "near k = (0.5, 0.49, 0.2)", "conduction_bottom_at": "zone-boundary point k = (0, 0, 1)", "valence_spin_splitting_meV": 0, "valence_spin_splitting_coefficient_α_eV_Å": "under 0.05", "conduction_spin_splitting_meV": 0, "conduction_spin_splitting_coefficient_α_eV_Å": "under 0.05"}, "structure": {"cell": {"a": 5.432, "c": 7.126}, "sites": [["Na", "2a", 0, 0, 0], ["Na", "4d", 0, 0.5, 0.25], ["Mn", "2b", 0, 0, 0.5], ["H", "8i", 0.1134, 0.1134, 0.3217], ["H", "8i", 0.202, 0.202, 0.551]], "relaxed_in": "r²SCAN", "starting_structure": "a guess, made by putting other elements into another crystal's structure, and relaxing or resizing it with learned potentials"}, "ground_state": {"method": "r²SCAN", "program": "dft", "energy_above_hull_meV_per_atom": 4, "magnetic_order": "none"}, "notes_on_the_results": {"notes": ["Without the coupling, neither edge is a threefold level that lies clear of the other bands, so no split-off energy is given.", "Spins at the valence edge: the band's two branches lie within 1 meV of each other. Near the zone-boundary point k = (0.5, 0.5, 0) they have no splitting that is linear in k, or one with a coefficient under 0.05 eV Å.", "Spins at the conduction edge: the band's two branches lie within 1 meV of each other. Near the zone-boundary point k = (0, 0, 1) they have no splitting that is linear in k, or one with a coefficient under 0.05 eV Å. The fit gives about 0.048, which is too small to be resolved here.", "The remaining notes are on the crystal's structure and ground state.", "The crystal's relaxation began in space group C2 with 12 atoms in the primitive cell, and ended within 0.03 Å of the higher symmetry of space group I-42m."]}, "run_times": {"this_property": ["r²SCAN+SOC single point with band energies (12 atoms, 105 k-points, with a search for the band edges over many further k-points): 18 s on 16 vCPUs (Intel Xeon)."]}}